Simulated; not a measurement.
{"formula": "Hf5Ga3", "space_group": "P6_3/mcm", "property": "Bader charges", "method": {"name": "r²SCAN, with Bader's analysis of the density", "program": "our DFT code", "known_error": "In our tests on over 100 crystals, our DFT code's and VASP's mean charges of an element differed by 0.01 e in the median, and by about 0.3 e at most, in perchlorates, where our DFT code's match a calculation with all the electrons."}, "notes": ["A Bader charge is not an oxidation state: in a salt it's usually smaller, and in an alloy it also counts how the atoms share the space.", "Our own script averages the atoms' charges, and gives any maximum of the density on a bond between two like atoms of a non-metal or metalloid to those atoms.", "Electrons between the atoms, as in an electride, count as an atom's unless the density has a maximum there.", "The values leave out spin–orbit coupling."], "caution": "The crystal's structure or ground state is in some doubt; see the notes after the results.", "structure": {"cell": {"a": 7.961, "c": 5.678}, "sites": [["Hf", "4d", "1/3", "2/3", 0], ["Hf", "6g", 0.2427, 0, 0.25], ["Ga", "6g", 0.6075, 0, 0.25]], "relaxed_in": "r²SCAN", "starting_structure": "a measured one from the Crystallography Open Database"}, "values": {"mean_charges_e": {"Hf": 1.09, "Ga": -1.81}, "mean_basin_volumes_Å3": {"Hf": 17.3, "Ga": 23.2}}, "ground_state": {"method": "r²SCAN", "program": "our DFT code", "energy_above_hull_meV_per_atom": 0, "magnetic_order": "ferromagnetic", "kind_of_order_is_decided_in_this_method": false}, "notes_on_the_results": {"notes": ["The remaining notes are on the crystal's structure and ground state.", "Learned potentials relaxed some other structures of this formula and put them higher, and DFT didn't calculate them, so one may still be lower.", "The magnetic order is undecided, since the lowest states are too close to rank with confidence. DFT often gives a metal weak moments that the real one lacks, so this one's may not be real.", "The moments vanish in a run with spin–orbit coupling, so the magnetic order that is given may exist only without it."]}, "run_times": {"this_property": ["Our DFT code, r²SCAN single point with Bader charges (16 atoms, 432 k-points, spin-polarised): 89 s on 16 vCPUs (AMD EPYC)."]}}